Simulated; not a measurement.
{"formula": "Ta4AlGe", "space_group": "P4/mcc", "property": "optical response and colour of a metal", "method": {"name": "r²SCAN", "program": "dft", "known_error": "In our tests on 21 metals, its reflectance near 633 nm missed the measured one by 4 percentage points in the median, but by 19 to 28 in copper, TiN and AuAl₂, and in an earlier test by 38 in VN."}, "notes": ["The spectrum is that of independent particles, without local fields or spin–orbit coupling. The free electrons' damping isn't calculated, but taken as 0.1 eV. The transitions between bands are smeared by 0.1 eV, and their lifetimes, which would smooth peaks and dips, are left out.", "A reflectance is a flat surface's at normal incidence, and the colour is that of its mirror reflection in daylight. They and ε are means over polarisations. The film is free-standing and has that mean ε, and the sunlight is AM1.5G. The sphere is far smaller than the wavelength, and a value for a range is a mean over photon energy.", "The lowest plasmon is taken as the first energy at which ε₁ rises through zero with an ε₂ under 2, or under 5 if that zero is sharp. The strongest peak of energy loss can lie far higher. Over 8 eV ε₁ often grazes zero, so the plasmon can be many eV wide, and another zero could have counted. Its energy hasn't been tested against measurement."], "structure": {"cell": {"a": 6.271, "c": 5.156}, "sites": [["Ta", "8m", 0.1607, 0.3436, 0], ["Al", "2a", 0, 0, 0.25], ["Ge", "2c", 0.5, 0.5, 0.25]], "relaxed_in": "r²SCAN", "starting_structure": "a calculated one from the Alexandria database"}, "values": {"unscreened_plasma_energy_of_free_electrons_eV": 3.5, "least_unscreened_plasma_energy_over_polarisations_eV": 2.53, "polarisation_of_plasmon_and_onset": "along c", "lowest_plasmon_eV": 20.34, "interband_onset_eV": null, "reflectance_percent": {"450 nm": 51, "550 nm": 53, "633 nm": 52, "650 nm": 52}, "permittivity_at_633_nm": {"ε1": 7.0, "ε2": 23}, "interband_ε2": {"0.5 eV": 46, "0.75 eV": 29, "1 eV": 23, "1.25 eV": 21, "1.5 eV": 26, "2 eV": 23, "3 eV": 17, "5 eV": 9.7}, "colour_CIELAB": {"L*": 78, "a*": -1, "b*": 1, "C*": 2}, "sunlight_absorbed_by_an_opaque_piece_percent": 45, "daylight_through_a_10_nm_film_percent": 19, "width_of_hyperbolic_range_eV": 0.0, "absorption_of_a_small_sphere_in_water_um2_per_um3": {"400 to 700 nm": 12, "700 to 1350 nm": 4.9}, "mean_interband_ε2_from_800_to_2500_nm": 27}, "ground_state": {"method": "r²SCAN", "program": "dft", "energy_above_hull_meV_per_atom": 69, "magnetic_order": "none"}, "notes_on_the_results": {"notes": ["The free electrons' plasma energy is 3.50 eV (2.5 across c and 4.9 along c). The plasmon is given for light polarised along c, where the crystal conducts best. That polarisation's ε₁ first rises through zero at 1.20 eV, but with an ε₂ of 15 that is too damped to count as a plasmon. The lowest zero that is sharp, or has little loss, is the plasmon at 20.34 eV.", "Up to 8 eV, the mean ε₂ of the transitions between bands has a local peak of 11 at 6.8 eV. For light polarised along c, the ε₂ of the transitions between bands is already over 1 at 0.3 eV, the lowest energy that is looked at, so no onset is given. A clear window, in which it stays under 1 just above the plasmon, is looked for only where the plasmon lies under 5 eV.", "At 633 nm, depending on the polarisation, it reflects 54% across c and 47% along c, a contrast of 8 points by the unrounded values.", "The absorption of a small sphere of it in water has no strong, clear peak between 0.5 and 5 eV, but rises to 46 μm² per μm³ by 5 eV. The sphere's plasmon needs ε₁ near −3.5 and a small ε₂.", "From 3.56 eV to 4.36 eV, ε₁ is negative for one polarisation and positive for another, and that is the widest of several such stretches. But to count as hyperbolic it has to be larger in size than ε₂ in both, and no such range is 0.05 eV wide. Within that stretch it comes nearest at 4.08 eV, where ε is −1.1 + 12i across c and 2.3 + 11i along c."]}, "run_times": {"this_property": ["r²SCAN single point with independent-particle optics (12 atoms, 300 k-points, 150-point k-mesh for the optics, 171 bands, k·p interpolation between the k-points): 2.7 min on 4 vCPUs (Intel Xeon)."]}}